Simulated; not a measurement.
{"film": "amorphous InGaZnO₄ (cooled at 270 K/ps)", "defect": "one added H", "series": "Added H atoms in amorphous InGaZnO₄ (cooled at 270 K/ps), from site to site", "method": "Plane-wave PAW DFT in our DFT code, at the one k-point (¼, ¼, ¼) and at the film's own fixed lattice. r²SCAN found the structures, with the middle of a smooth cutoff at 330 eV in the searches and then at 540 eV. HSE06, DD-PBE0 and HISS are single points at those structures, at 510 eV. DD-PBE0 has 1/ε∞ = 0.279 of exact exchange, by the film's calculated ε∞, and HISS is a double range-separated hybrid. An even number of electrons was relaxed without spin, and then tested for a lower magnetic state in r²SCAN, but in the hybrids only at saddles with a narrow gap. \"HSE06, relaxed\" is no single point, but has each structure converged again in HSE06. At each charge DFT relaxed starting structures about the site, and for a full shell that stayed there a learned potential proposed more. The lowest form at the site was taken, which needn't be the lowest in the cell. Where hops were searched, it then settled, step by step, into any lower minimum that it reaches with its electrons kept, either over less than 0.2 eV or, if that minimum is no hop away, by a way no higher than its lowest hop. Values are for the settled form unless they say otherwise. H was searched throughout one sphere, of radius 3.5 Å about an O, so its forms lie at different places. At +1 it's a hydroxyl. At −1 it was searched as H⁻ on metal, and separately as a hydroxyl beside two electrons that metals trap within 4.2 Å of the H, and a level takes the lower of those in each method unless it says otherwise. That second search mostly began by drawing two metals together as the O between them made way. It had no learned potential, hops or settling, so how fast its form arises is unknown, and charge 0 wasn't started from it. A formation energy has the Fermi level at the conduction edge, counts O from ½O₂ and H from ½H₂ at rest, and has Kumagai and Oba's correction for a charge's images. A level (q/q′) is the Fermi level at which those charges tie. Levels are counted from the same method's conduction edge in the perfect cell, with its atoms at rest, so a negative one is in the gap and a positive one in the band. That edge is at Γ, from a 2×2×2 mesh. Electrons that spread over more than a quarter of the atoms are the band's, and give no value. Atoms' shares and charges, lengths and harmonic wavenumbers are r²SCAN's. A free energy adds the ideal gas and three modes for each atom that comes or goes, and no other change in the film's vibrations or edges. To see whether the glass itself had relaxed, each full shell's form was undone, with any missing O put back in the best of up to 25 holes. A form one hop away wasn't, and may include such a gain. It's the end of one of the lowest few hops, and others may end lower. In, Ga and Zn count as bonded to O within 2.65, 2.35 and 2.5 Å, and to H within 2.45, 2.2 and 2.25. A bond to O is broken or made if it passes that by 0.15 Å on both sides. Coordinates are in Å from the O, the vacant site, the H or the middle of two H.", "film's_making": "The film is modelled by 8 cubic, periodic and stoichiometric cells of 168 atoms, with no surface and no hydrogen of their own. A learned potential cooled each from a melt, at 270 K/ps from 1,900 to 700 K, at no pressure. r²SCAN relaxed the cells to zero pressure, though a cube keeps a shear stress of about 1 GPa, and aged them: it put a vacancy (neutral, and +2) or a proton at each O, or a hydride beside each metal atom, relaxed, undid that and relaxed again, and kept any form that was over 0.04 eV lower with no O–O or metal–metal bond. A wider search can still find lower ones. A sputtered or ALD film isn't made so, and its structure may differ.", "known_errors": "At 34 sites r²SCAN's search was repeated with twice the effort and another seed. Of their 60 forms, 49 kept their energy within 0.05 eV. Seven came out lower, by up to 0.4 eV (about 30% of r²SCAN's gap), and four higher, by up to 0.75. Forms in five compositions were relaxed again in cells eight times as large, in r²SCAN at the lower cutoff and with no new search. Some bare vacancies then gave their electrons to the band, and fell by 0.4 to 1.5 eV (30% of r²SCAN's gap or more), so the small cell can hold forms that a film wouldn't. They were all three neutral ones whose filled level lay within 0.3 eV of the conduction edge, three of 13 from there to 0.7, and seven of nine at +1 within 0.6, but none of 13 deeper forms. With electrons kept at the defect, 39 levels moved by 0.05 eV (root mean square; 4% of that gap), and 81 formation energies by 0.06, but 20 others, in which more than five atoms move over 0.5 Å, by 0.18 (15%). At the same structures, 16 r²SCAN levels differed in VASP by 0.04 eV, and 40 formation energies by 0.07 (root mean squares; 3 and 5% of the gap). From each method's conduction edge, 29 levels lay on average 0.57 eV higher in r²SCAN than in the RPA with G₀W₀'s edge, and 0.40 higher in HSE06 (19 and 14% of G₀W₀'s gap). DD-PBE0's and HISS's differed from the RPA's by 2 and 5% of it (root mean squares), though their gaps are 17% wider. Those tests were made before the hydroxyl was searched at −1. With about twice the starts its energy stayed within 0.05 eV at 17 of 24 sites, fell at six, by up to 0.3 eV (about 25% of r²SCAN's gap), and rose at one, by 0.4. A site then also starts from the whole cell's other minima, which lowered about one in eight, by a median of 0.3 eV and up to 1.2. Others may be missed by as much. In cells eight times as large, 20 forms with two electrons trapped beside one H were relaxed again too. Five of the nine whose filled level lay over r²SCAN's conduction edge or within 0.3 eV of it gave them to the band, but none of 11 deeper ones. With their electrons kept, their levels moved by 0.05 eV (root mean square; 3% of r²SCAN's gap). With the hydroxyl, 13 r²SCAN levels differed in VASP by 0.02 eV (2% of the gap), and 11 lay on average 0.57 eV over the RPA's, HSE06's 0.36 over, DD-PBE0's 0.04 under and HISS's 0.06 over (19, 12, 1 and 2% of G₀W₀'s gap). The correction for images puts its whole charge at the H, which by a model of two point charges lowers its level by about 0.02 eV.", "lab_check": "We found no measured thermodynamic level or formation energy of this defect in an amorphous film, so those and their trends with composition are unchecked. r²SCAN and HSE06 make H a shallow donor in crystalline ZnO, In₂O₃ and β-Ga₂O₃, as H or muonium is observed to be, while DD-PBE0 and HISS put its (+1/−1) level 0.3 eV under β-Ga₂O₃'s conduction edge. In dense amorphous InGaZnO₄ each method makes the lowest H⁺ stabler than the lowest H⁻ up to the conduction edge, in all eight cells, and in HSE06 no neutral atom was stable at any of 58 sites, as measured carriers and muons imply. A hydroxyl beside two trapped electrons, which was searched after that check, is stabler than the cell's lowest H⁺ at the edge in one of them in DD-PBE0 and HISS, and in none in r²SCAN or HSE06. With no bar set, H⁻'s filled level there (at the 50 or so sites where it stood out from the valence band) was on average 27% shallower in HSE06 than a measured state that grows with H but may be OH's, and 3 to 6% deeper in HISS and DD-PBE0. Five of hydrogen's harmonic wavenumbers in crystalline ZnO and In₂O₃ were 5.3% from measured ones in r²SCAN (root mean square, with the stretches' anharmonicity taken out), which just misses our bar of 5%. HSE06's gap of amorphous InGaZnO₄ is 21% under measured ones, and DD-PBE0's and HISS's are 8 to 9% over.", "cell": {"atoms": "In24 Ga24 Zn24 O96", "side_Å": 12.91, "film's_density_g/cm³": 5.75}, "site": "cell 5, site 112, an O that was chosen at random, apart from its cell's others, but its defect then led to a lower form of the cell, in which it needn't be a typical one", "cell's_gap_eV": {"r²SCAN": 1.01, "HSE06": 2.12, "DD-PBE0": 3.09, "HISS": 2.98, "HSE06, relaxed": 2.21}, "calculated_static_permittivity_in_the_correction": 12.3, "charges": [{"charge": "+1", "starting_structures": "58, of which 12 went to another place or bonding", "hydrogen_is": "a hydroxyl", "hydrogen": [{"nearest_O_Å": 0.975, "next_O_Å": 2.48, "between_those_O_Å": 3.41, "nearest_O's_metals": "Ga at 1.93 Å (4 O), In at 2.35 Å (6 O)", "Bader_charge_e": 0.58}], "from_the_chosen_site_Å": 2.56, "film's_change": {"furthest_move": "O by 0.32 Å"}, "H's_wavenumbers_cm⁻¹": [3591, 936, 814], "of_which_the_images'_correction_in_r²SCAN_eV": 0.11, "a_lower_form_one_hop_away": {"hop": "the proton moves to another O", "barrier_in_r²SCAN_eV": 0.41}, "to_add_for_a_free_energy_eV": {"for its H, against 0.05 bar of H₂": {"100 °C": 0.45, "250 °C": 0.57}}}, {"charge": "0", "searched_without": "any start from the hydroxyl beside trapped electrons, which with one electron may be a form too, and the lowest", "starting_structures": "2, of which 2 gave electrons to the conduction band", "no_form": "r²SCAN found none here, and the hybrids weren't tried."}, {"charge": "−1", "starting_structures": "45, of which 10 went to another place or bonding and 8 gave electrons to the conduction band", "hydrogen_is": "H on metal", "hydrogen": [{"nearest_O_Å": 2.529, "its_metals": "Zn at 1.59 Å (3 O), In at 1.83 Å (5 O)", "Bader_charge_e": -0.43}], "from_the_chosen_site_Å": 3.5, "film's_change": {"furthest_move": "O by 1.17 Å", "move_over_0.5_Å": "6 O, 3 Zn and 1 In", "bonds_broken": "1 In–O, 1 Ga–O and 3 Zn–O", "bonds_made": "1 In–O and 5 Zn–O"}, "atoms_within_3.5_Å_xyz": "H 0.00 0.00 0.00; Zn -0.20 0.63 -1.45; In 1.32 -0.74 1.03; O -0.55 -0.87 2.31; O 1.54 1.28 1.62; O 0.09 -1.18 -2.32; O -0.80 2.76 -0.13; O -2.07 0.65 -1.95; O 1.12 -2.76 0.19; Zn 1.03 2.78 0.51; Ga -1.89 -1.95 1.65; O 0.59 2.16 -2.27; In -0.39 -2.99 -1.39; Ga -3.26 0.35 -0.67; O 3.28 -0.78 0.09; O -3.21 -0.79 0.90", "H's_wavenumbers_cm⁻¹": [1937, 782, 544], "highest_filled_Kohn–Sham_level_with_over_8%_on_H,_where_near_or_over_the_valence_edge_eV": {"r²SCAN": -0.79, "HSE06": -1.79, "DD-PBE0": -2.74, "HISS": -2.6, "HSE06, relaxed": -1.84}, "of_which_the_images'_correction_in_r²SCAN_eV": 0.11, "a_lower_form_one_hop_away": {"hop": "from H on metal to a hydroxyl", "barrier_in_r²SCAN_eV": 0.52}}, {"charge": "−1", "starting_structures": "93, of which 51 gave electrons to the conduction band, 13 went to another place or bonding and 9 trapped their charge elsewhere in the film", "hydrogen_is": "a hydroxyl", "hydrogen": [{"nearest_O_Å": 0.971, "next_O_Å": 2.51, "between_those_O_Å": 2.96, "nearest_O's_metals": "Ga at 1.90 Å (4 O), In at 2.30 Å (6 O)", "Bader_charge_e": 0.57}], "trapped_electrons": {"of_the_highest_filled_level": "In with 3 O has 18% (and gains 0.65 e), Zn with 4 O has 13% (and gains 0.31 e)", "closest_of_those_metals": "In–Zn at 2.65 Å, against 3.23 in the perfect film"}, "from_the_chosen_site_Å": 2.64, "film's_change": {"furthest_move": "O by 1.10 Å", "move_over_0.5_Å": "5 O, 3 Zn and 1 In", "bonds_broken": "2 In–O, 1 Ga–O and 3 Zn–O", "bonds_made": "1 In–O and 6 Zn–O"}, "atoms_within_3.5_Å_xyz": "H 0.00 0.00 0.00; O 0.09 -0.74 0.62; Ga -1.12 -2.09 0.04; O -1.32 1.81 1.12; O 2.28 1.18 0.07; In -0.29 0.48 2.53; In 2.26 -0.67 -1.10; O -2.37 -0.87 -0.67; Zn 0.73 0.59 -2.85; O 0.07 2.64 -1.68; Ga -1.28 2.92 -0.48; In -3.07 0.56 0.82; Ga -2.39 0.30 -2.23; O -2.30 -0.55 2.49; O -2.76 1.76 -1.15; Zn 1.91 2.73 -1.05", "H's_wavenumbers_cm⁻¹": [3636, 925, 654], "trapped_electrons'_Kohn–Sham_level_eV": {"r²SCAN": 0.25, "HSE06": -0.12, "DD-PBE0": -0.9, "HISS": -0.39, "HSE06, relaxed": -0.49}, "of_which_the_images'_correction_in_r²SCAN_eV": 0.08, "relaxed_at_+1,_in_r²SCAN_at_the_lower_cutoff": {"over_the_form_given_at_+1_eV": 0.07, "film's_furthest_atom_from_its_first_place_Å": 1.03}}], "level_(+1/−1)_from_the_conduction_edge_eV": {"r²SCAN": 1.0, "HSE06": 0.86, "DD-PBE0": 0.48, "HSE06, relaxed": 0.8}, "that_level_with_each_form_at_−1_eV": {"searched as a hydroxyl beside two trapped electrons": {"r²SCAN": 1.0, "HSE06": 0.86, "DD-PBE0": 0.48, "HISS": 0.64, "HSE06, relaxed": 0.8}}, "that_level_with_the_lower_forms_one_hop_away_eV": {"r²SCAN": 0.91, "HSE06": 0.72, "DD-PBE0": 0.32, "HISS": 0.41, "HSE06, relaxed": 0.68}, "stable_charge_at_the_conduction_edge,_before_any_hop": {"r²SCAN": "+1", "HSE06": "+1", "DD-PBE0": "+1", "HISS": "+1", "HSE06, relaxed": "+1"}, "those_methods_agree_on_it": true, "notes": ["Adding this defect and undoing it lowered the cell by 0.08 eV in r²SCAN, so the search began again from the lower cell, in which the chosen O may have moved, and all values are counted from that.", "In the first form at −1, the film doesn't go back once the defect is undone, but in r²SCAN stays 0.11 eV over where it began.", "In the second form at −1, in r²SCAN and HSE06, the highest filled level lies over the conduction edge or within 0.3 eV of it, so in a larger cell the band may take its electrons.", "In the second form at −1, the film doesn't go back once the defect is undone, but in r²SCAN stays 0.11 eV over where it began."], "note_on_the_runs": "A run of rough relaxations has up to four, with the time of all and the steps of the longest.", "run_times": ["rough r²SCAN relaxations of a search, in our DFT code, 66 runs (168 to 169 atoms): 45 to 923 s each on 8 vCPUs (AMD EPYC, Intel Xeon).", "relaxations with a learned potential, and not DFT, 4 runs (169 atoms): 6 to 8 s each on one shared H100.", "r²SCAN relaxation and single point, in our DFT code, 7 runs (168 to 169 atoms): 197 to 710 s each on 8 vCPUs (AMD EPYC, Intel Xeon).", "single points in HSE06, DD-PBE0, HISS, with the search for lower states, in our DFT code, 3 runs (168 to 169 atoms): 38 to 59 s each on one H200.", "HSE06 relaxation and single point, in our DFT code, 3 runs (168 to 169 atoms): 20 to 23 s each on one H200.", "r²SCAN force constants by finite differences, in our DFT code, 3 runs (169 atoms): 235 to 533 s each on 8 vCPUs (AMD EPYC, Intel Xeon).", "the molecule H₂ in each method, in our DFT code (2 atoms): 52 s on one H200.", "rough r²SCAN relaxations of a search, in our DFT code, 26 runs (168 to 169 atoms): 115 to 2,278 s each on 4 vCPUs (AMD EPYC, Intel Xeon).", "single points in HSE06, DD-PBE0, HISS, with the search for lower states, in our DFT code (169 atoms): 68 s on one H100.", "HSE06 relaxation and single point, in our DFT code (169 atoms): 35 s on one H100.", "single points in r²SCAN, HSE06, DD-PBE0, HISS, with the search for lower states, in our DFT code (168 atoms): 137 s on one H100.", "single points in HSE06, with the search for lower states, in our DFT code (168 atoms): 36 s on one H200."]}